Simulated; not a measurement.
{"formula": "LiFePO4", "space_group": "Pnma", "property": "each d shell's own U and V, and the gap and moments with them", "method": {"name": "linear response for U and V, starting from the crystal as relaxed in r²SCAN+U (U = 2.5 eV on Fe)", "program": "dft", "settings": {"element": "Fe"}, "run_in": "PBEsol+U+V", "as_run": ["The DFT code calculated U and V by linear response in PBEsol, in the ground state's magnetic order and with no atom moved, and repeated that until they were self-consistent."], "by_quantity": ["band gap, spin moment of Fe: PBEsol with its own U and V"], "in_general": "U, the repulsion within a d shell, and V, that with the ligands' p shells, come from their occupations' response to shifted levels, self-consistently in PBEsol, on the ground state's structure and magnetic order. A U belongs to its functional and orbitals, here the 2+ ions'. Gaps missed measured ones by 0.7 eV on average. A 3d oxide's valence top can be falsely O p, as in LiCoO₂. The DFT code calculates the states, their responses and each U and V. Our own scripts take means, gaps and orbitals' shares from its outputs, and the middle of any V that it gives only as a range.", "caveats": ["U and V are calculated, but the orbitals on which they act were chosen here partly for giving gaps nearer to some measured ones, perhaps including this crystal's."]}, "notes": ["The DFT code calculated U and V by linear response in PBEsol, in the ground state's magnetic order and with no atom moved, and repeated that until they were self-consistent."], "values": {"mean_U_by_linear_response_in_eV": 7.27, "mean_V_to_the_ligands_by_linear_response_in_eV": 0.93, "band_gap_by_PBEsol+U+V_in_eV": 4.75, "largest_moment_of_an_atom_by_PBEsol+U+V_in_μB": 3.44, "d_share_of_the_valence-band_top_by_PBEsol+U+V_in_%": 27}, "structure": {"cell": {"a": 10.317, "b": 6.009, "c": 4.688}, "sites": [["Li", "4a", 0, 0, 0], ["Fe", "4c", 0.2186, 0.25, 0.4716], ["P", "4c", 0.4063, 0.25, 0.9169], ["O", "4c", 0.044, 0.25, 0.7102], ["O", "4c", 0.4051, 0.25, 0.2419], ["O", "8d", 0.1651, 0.5462, 0.2843]], "relaxed_in": "r²SCAN+U (U = 2.5 eV on Fe)", "starting_structure": "a measured one from the Crystallography Open Database"}, "notes_on_the_results": {"notes": ["U: Fe 7.27 eV. V: Fe–O 1.28 eV at 2.06 Å and 0.59 eV at 2.26 Å, with 0.78 to 1.05 eV at lengths between.", "Raising the d levels of one Fe atom drives electrons out of its shell at 0.0434 per eV with the potential held, and at 0.0336 once the other electrons have responded. U is roughly the difference of those two rates' reciprocals.", "Occupations of the natural d orbitals, out of 1: Fe, 6.16 electrons, majority 1.00 × 5 and minority 0.99, 0.07 × 2, 0.02 × 2.", "Band gap: U and V give 4.75 eV, the same U alone gives 4.75 eV, and plain PBEsol gives 0.30 eV.", "Moments within atomic spheres, with U and V, with the same U alone and with neither, in turn: Fe 3.44, 3.47 and 3.30 μB.", "Within 0.3 eV of the k-mesh's band edges, the valence band is 71% O p and 27% Fe d, and the conduction band 3% Fe d and 94% other orbitals. Here d is counted on the 2+ ions' orbitals, and the other orbitals are all the rest, such as s bands and the other cations' empty shells. So large a U sinks the filled d levels too far: the top came out mostly O p even in oxides whose real top is a 3d shell's, such as LiCoO₂, so this can't show whether the real top is d or p."]}, "run_times": {"this_calculation": ["PBEsol+U+V self-consistent Hubbard parameters by DFPT with ground states and bands (28 atoms, 8 k-points, 8-point q-mesh, spin-polarised): 8.9 min on 16 vCPUs (AMD EPYC)."]}}